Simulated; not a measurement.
{"formula": "RbBiBe2Cl8", "space_group": "R-3", "property": "spin–orbit splittings at the band edges", "method": {"name": "r²SCAN with spin–orbit coupling", "program": "dft", "known_error": "In our tests on 11 semiconductors with no atom heavier than tellurium, r²SCAN's split-off energies were typically 5% under the measured ones (in Carrier and Wei, arXiv:cond-mat/0403409), while its gaps are usually too narrow, and its spin splittings have had only one test against measurement (Sakano et al., arXiv:1205.3005)."}, "notes": ["The bands, and so the gap, were made self-consistent with spin–orbit coupling, with no atom moved.", "The crystal has an inversion, which with time reversal keeps every level twofold, so no band's spins are split.", "Coordinates of k are in the reciprocal axes of the conventional cell.", "The remaining notes are on the crystal's structure and ground state.", "Without spin–orbit coupling, the gap in r²SCAN+rVV10 of a compound of Pb, Bi or Po can be far wider than the real one, as it is in PbTe and Bi₂Te₃.", "With spin–orbit coupling a gap in r²SCAN+rVV10 is usually too narrow, so it needn't be nearer the real one than the gap without."], "values": {"r²SCAN_gap_without_the_coupling_eV": 3.84, "r²SCAN_gap_with_the_coupling_eV": 2.65, "valence_top_at": "zone-boundary point k = (0, 0.5, 1)", "conduction_bottom_at": "zone-boundary point k = (0, 0, 1.5)", "valence_spin_splitting_meV": 0, "valence_spin_splitting_coefficient_α_eV_Å": 0, "conduction_spin_splitting_meV": 0, "conduction_spin_splitting_coefficient_α_eV_Å": 0}, "structure": {"cell": {"a": 6.155, "c": 26.958}, "sites": [["Rb", "3a", 0, 0, 0], ["Bi", "3b", 0, 0, 0.5], ["Be", "6c", 0, 0, 0.2532], ["Cl", "6c", 0, 0, 0.3248], ["Cl", "18f", 0.0209, 0.3238, 0.774]], "relaxed_in": "r²SCAN+rVV10", "starting_structure": "a calculated one from the Alexandria database"}, "ground_state": {"method": "r²SCAN+rVV10", "program": "dft", "energy_above_hull_meV_per_atom": 25, "magnetic_order": "none"}, "notes_on_the_results": {"notes": ["Without the coupling, the conduction edge at the zone-boundary point k = (0.5, 0, 0.5) has three levels within 419 meV. With it, the second pair of levels there lies 1.81 eV higher than the first, and the third 2.09 eV higher. The closest fit to one threefold level has a split-off energy of 1.93 eV. That doesn't count as a value, since levels so far apart may be unrelated, and fit by chance.", "Without the coupling, the valence edge isn't a threefold level that lies clear of the other bands, so it gets no split-off energy."]}, "run_times": {"this_property": ["r²SCAN single point, 2 runs (12 atoms): 6 s (32 k-points) and 14 s (196 k-points) on 4 vCPUs (Intel Xeon).", "r²SCAN single point with band energies, 3 runs (12 atoms, 32 k-points): from 10 s (bands at 15 k-points) to 21 s (bands at 52 k-points) on 4 vCPUs (Intel Xeon), summing to 51 s.", "r²SCAN+SOC single point with band energies (12 atoms, 32 k-points, with a search for the band edges over many further k-points): 11 s on 16 vCPUs (Intel Xeon).", "Together these used 7.7 vCPU-minutes."]}}